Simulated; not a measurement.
{"formula": "Cu10Te4S13", "space_group": "Cm", "property": "point defect", "of": {"defect": "Cu vacancy", "site": ["Cu", "2a", 0, 0, 0]}, "method": {"name": "r²SCAN supercell at one k-point, searched from several starting structures in PBEsol, corrected for its size, and set against HSE06's band edges", "program": "VASP 6.6.1, with our DFT code for the band edges and the permittivity, and pydefect 0.10.1 for the correction"}, "notes": ["The remaining notes are on the crystal's structure and ground state.", "r²SCAN puts Cu's and Ag's filled d levels too high, so such a compound's gap is typically 0.6 to 1.1 eV too narrow, and can close."], "caution": "Some of these results are doubtful; see the notes after them.", "structure": {"cell": {"a": 10.142, "b": 14.619, "c": 8.914, "beta": 124.49}, "sites": [["Cu", "2a", 0, 0, 0], ["Cu", "2a", 0.4311, 0, 0.9897], ["Cu", "4b", 0.0952, 0.3742, 0.7456], ["Cu", "4b", 0.2147, 0.2545, 0.4976], ["Cu", "4b", 0.3305, 0.1098, 0.2265], ["Cu", "4b", 0.3356, 0.3747, 0.2451], ["Te", "2a", 0.2112, 0, 0.5283], ["Te", "2a", 0.6991, 0, 0.4696], ["Te", "4b", 0.4698, 0.2646, 0.9831], ["S", "2a", 0.2286, 0, 0.02], ["S", "2a", 0.7419, 0, 0.7711], ["S", "2a", 0.9631, 0, 0.2229], ["S", "4b", 0.0781, 0.3867, 0.9921], ["S", "4b", 0.1995, 0.2363, 0.7438], ["S", "4b", 0.3419, 0.1263, 0.4807], ["S", "4b", 0.3693, 0.3747, 0.5203], ["S", "4b", 0.453, 0.2401, 0.2453]], "relaxed_in": "r²SCAN", "starting_structure": "a calculated one from the Open Quantum Materials Database"}, "values": {"host_band_gap_eV": 1.25, "stable_charges": [0, -1], "further_charges_may_be_stable": true, "transition_levels": [{"charges": "0/-1", "above_valence_band_eV": null, "below_conduction_band_eV": null}], "formation_energy_with_fermi_level_at_valence_band_top_eV": {"0": null, "-1": 0.81}, "formation_energy_with_fermi_level_in_mid_gap_eV": 0.18, "growth_for_these_energies": {"favours_the_defect": "most", "chemical_potentials_from_elements_at_0_K_eV": {"Cu": -0.58}, "in_equilibrium_with": ["the phases into which the crystal would decompose, in its place", "elemental S", "solid CuS from our own calculations"]}}, "ground_state": {"method": "r²SCAN", "program": "our DFT code", "energy_above_hull_meV_per_atom": 19, "magnetic_order": "none"}, "notes_on_the_results": {"notes": ["Charges from +1 to −1 were calculated, in a supercell of 54 atoms whose images lie 10.1 Å apart. There, at one mean-value k-point, away from Γ, VASP relaxed nine defect structures with PBEsol, and then, with r²SCAN, the best at each charge that the defect held. A relaxation stops, often at its first step in the second functional, once it is predicted to gain under 4 meV more in the first or 8 meV in the second, and that gain is counted. One that runs out of steps may have up to 50 meV left. The size correction (after Kumagai and Oba) uses a static permittivity of 12.5 to 13.7 by axis. Of three sites it is on the one that is lowest at a charge of −1, by 0.20 and 0.26 eV in PBEsol. Its other charges were started only there, and on another site its levels may differ. Of the six sites that Cu has, only three were calculated.", "Aligned by the mean electrostatic potential, HSE06's valence-band top lies 0.63 eV below r²SCAN's, and its conduction-band bottom 0.03 eV above r²SCAN's, whose gap is 0.58 eV with the supercell's settings. These values leave out spin–orbit coupling, which narrows the ground state's gap by 0.02 eV. Unless it is said below, a deep level stays put while those edges move, so its depth changes by that edge's shift.", "The level (0/−1) is shallow: no deeper state of its hole was found by a search that began in PBEsol, and a hydrogen-like model with a calculated band mass of 0.87 free-electron masses binds it by roughly 0.067 eV. It isn't clear whether one of its orbitals shifts with a band edge from r²SCAN to HSE06, which leaves its acceptor level (between 0.07 and 0.63 eV above the valence-band top) unsettled.", "At a charge of −1, its 3 nearest S (at first 2.22 Å away) move by under 0.05 Å on average.", "These energies put the crystal 19 meV per atom above its competing phases of other formulas, which is within the functional's error, so it is taken as level with them, which narrows the chemical potentials' range or fixes them.", "These numbers aren't settled, and are only for information. With the Fermi level at the valence-band top, the formation energy came out at 0.74 eV at a charge of 0. Counted from the valence-band top, the runs put the level (0/−1) at 0.07 eV.", "With the Fermi level at the valence-band top, the formation energy is 1.09 eV at a charge of +1. By these runs that charge is never stable, and in a larger cell the defect may not keep it.", "With the Fermi level less than 0.44 eV below the conduction-band bottom its energy is below zero, so it would form until it had pushed the Fermi level back."], "on_the_method": {"known_error": "This sort of defect wasn't checked systematically, but donors' levels deeper than 0.1 eV were 0.4 eV from measured ones on average, and anion vacancies' 0.6 eV; formation energies were 0.5 eV off for Schottky and Frenkel pairs, nearly all in halides, and a like calculation of neutral oxygen vacancies was 0.8 eV off."}}, "run_times": {"this_property": ["Our DFT code, HSE06 single point with band energies (27 atoms, 3×3×3 k-mesh, bands at 5 k-points): 6.3 min on 32 vCPUs (AMD EPYC).", "Our DFT code, r²SCAN single point with band energies (27 atoms, 32 k-points, bands at 4 k-points): 13 s on 16 vCPUs (AMD EPYC).", "Our DFT code, r²SCAN DFPT Γ-point phonons, permittivity and Born charges with their ground state (27 atoms, 45 k-points, 135-point k-mesh for the density and further k-points of its own for the field's response): 14 min on 16 vCPUs (AMD EPYC).", "pydefect, finite-size charge corrections, 8 runs: 2 to 3 s each on 4 vCPUs (AMD EPYC), summing to 19 s.", "Its runs, timed or not, include those on the perfect crystal, and any on an element, but not those behind its hull of competing phases."]}}